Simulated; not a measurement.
{"material": "amorphous SiO₂/largely crystalline HfO₂ with an oxide layer of 50% C and 50% Ta", "family": "dipole layers between amorphous silica and largely crystalline hafnia", "design": {"dopant": "Ta", "codopant": "C", "share": 50}, "added_cations_1e14_per_cm2": {"C": 3.63, "Ta": 3.63}, "method": "Learned potentials made this structure. NEP89 quenched the two films, and PET-MAD relaxed them, and then, with every mass set to 25 u, melted the middle of the stack at 5000 K, held it at 3200 K for 4.5 ps, cooled it to 1400 K in 9 ps and then to 100 K, and relaxed it. r²SCAN at 500 eV (PAW, Γ point, dipole correction) then relaxed it for up to 12 steps, towards 0.12 eV/Å. Atoms tagged 0 stayed where the potentials put them, and those tagged 2 moved as one body. The undoped stacks' and crystalline oxides' values were calculated beforehand in the DFT code, with the same PAW files. A threshold shift is the vacuum step of a blank, which is the same stack with a layer of HfO₂, less this stack's. In trials with C alone, no chain of bonds joined the silica to the hafnia in 12 of 16 cells. The shift of such a cell is that of two separate faces with the oxide between them, and not of a bonded gate stack. About half of the carbon was free CO₂.", "check_against_measurements": "This method missed its check: for six elements, differences between mean shifts were 0.32 V off, where 0.25 was allowed and predicting no change gives 0.44. That supports a large change's direction, and not its size. The other quantities are unchecked.", "limits": "There is no silicon channel, gate metal or fixed charge, and the layer was put at the interface by hand. The potentials have no explicit long-range electrostatics. PET-MAD's energies favour large dipoles more than r²SCAN's do, so it probably exaggerates differences between layers. The slab's free faces can set its gap. The melt's height is fixed by an assumed volume for each oxide, which the added thickness mostly repeats.", "note": "This is one small glass. Its step scatters from glass to glass by 0.6 to 1.2 V, depending on the layer, so only the mean of many is a prediction. A state's shares are as the DFT code divides it among the atoms, and another division would give other shares.", "zero_of_the_shifts": "The blank only adds HfO₂ to HfO₂, which should shift nothing, yet its vacuum step lies 0.26 ± 0.05 V from that of the stack with no layer, for an unknown cause. So the zero of these shifts is unsure by about that much, and those from the blank were mostly more negative than the measured ones.", "threshold_shift_of_all_cells_V": {"mean": -0.28, "standard_error": 0.088, "cells": 122, "mean_from_the_stack_with_no_layer": -0.017}, "r2SCAN": {"vacuum_step_hafnia_less_silica_eV": -1.77, "slab_gap_eV": 3.749, "highest_filled_state_shares": {"O": 0.95, "Si": 0.0, "Hf": 0.04, "C": 0.01, "Ta": 0.01}, "lowest_empty_state_shares": {"O": 0.35, "Si": 0.0, "Hf": 0.14, "C": 0.01, "Ta": 0.5}, "threshold_shift_V": 0.375, "largest_force_left_eV_per_angstrom": 2.994, "dopants": {"C": {"effective_coordination_number": 2.71, "oxygen_bond_angstrom": 1.236, "share_of_its_oxygens_on_Si": 0.18, "share_of_its_oxygens_on_Hf": 0.45}, "Ta": {"effective_coordination_number": 4.39, "oxygen_bond_angstrom": 1.908, "share_of_its_oxygens_on_Si": 0.11, "share_of_its_oxygens_on_Hf": 0.67}}, "Si_O_Si_bridges": 45, "oxygens_on_one_Si": 6, "O_O_bonds": 0}, "structure_from_the_learned_potentials": {"cell_angstrom": [10.5, 10.5, 30.0], "elements": "O O Si O Si O O O O O Si Si O O O O O O O Si O O Si O O O O O Si O O O O Si O Si O Si O O Si O O O Si O O O Si O Si Si Si Si Si O O O O O O O O O Si Si Si Si O Si O Si O O O Hf O O O O O O O Hf Hf O O O O O Hf Hf O O O O O O Hf Hf O O Hf O Hf O O Hf Hf O Hf Hf O O Hf O Hf O O Hf O O O O O O Hf O Hf O O Hf O O O Hf O Hf Hf O O Hf Hf O C O O O C Ta Ta O O O O Ta O Ta O O O O C C O O O O O O", "tags": "11101100100001111100010011001010101110101001101101000000001100000111111121221212111222211121221111211111122112211222122221212222112211121122211211111111111111111111111111", "positions_angstrom": [[1.27, 3.331, 11.714], [10.175, 4.683, 9.517], [1.3, 0.647, 9.328], [2.556, 7.418, 8.757], [10.413, 2.467, 12.126], [4.095, 10.481, 15.356], [2.048, 0.667, 7.93], [3.734, 3.728, 5.996], [1.269, 9.612, 9.844], [0.396, 8.59, 7.712], [4.088, 7.032, 8.407], [5.14, 9.681, 6.878], [4.251, 5.845, 7.319], [2.108, 9.612, 12.328], [4.153, 10.188, 10.804], [7.879, 4.508, 12.802], [0.104, 7.325, 9.809], [0.656, 5.761, 11.681], [7.866, 5.01, 7.607], [4.957, 4.532, 6.681], [5.914, 10.472, 8.079], [8.15, 0.09, 9.456], [1.022, 4.642, 8.57], [4.654, 8.32, 7.617], [5.766, 1.706, 14.475], [6.367, 8.99, 10.334], [7.579, 8.41, 7.908], [7.849, 2.363, 8.347], [9.02, 4.514, 13.942], [9.134, 9.117, 5.836], [9.932, 3.264, 13.477], [1.551, 3.405, 7.658], [7.13, 4.176, 10.04], [1.189, 8.236, 9.06], [5.557, 9.993, 12.968], [10.046, 6.015, 10.507], [4.579, 7.821, 11.962], [7.139, 3.821, 8.427], [3.304, 5.403, 11.849], [9.204, 5.132, 5.464], [1.898, 4.776, 11.291], [6.347, 9.361, 5.802], [3.873, 10.435, 6.204], [2.191, 4.827, 9.673], [5.256, 9.239, 11.518], [7.524, 7.031, 5.721], [5.934, 5.636, 11.838], [9.212, 2.277, 10.96], [2.306, 0.413, 6.346], [2.158, 1.273, 10.56], [7.704, 5.474, 6.059], [7.001, 9.549, 8.902], [0.225, 5.644, 5.852], [2.143, 3.384, 6.116], [7.676, 8.526, 6.283], [5.615, 3.677, 7.898], [6.231, 4.824, 5.652], [2.024, 1.841, 5.613], [4.756, 6.498, 9.75], [10.378, 1.327, 8.979], [0.423, 7.21, 5.396], [0.58, 5.734, 7.446], [1.295, 9.807, 5.681], [1.266, 4.502, 5.287], [0.193, 8.676, 6.121], [4.576, 6.323, 11.357], [7.364, 5.087, 11.368], [8.845, 1.559, 9.476], [8.517, 6.169, 10.963], [4.696, 0.511, 13.957], [3.588, 1.167, 12.935], [2.94, 0.345, 11.661], [9.139, 6.895, 22.878], [2.243, 9.814, 19.162], [7.389, 9.648, 24.651], [5.642, 8.359, 24.272], [4.251, 8.407, 20.838], [2.144, 4.376, 22.688], [10.398, 6.423, 16.992], [3.893, 1.965, 24.71], [7.566, 0.399, 21.064], [1.365, 5.703, 14.74], [7.236, 5.645, 21.055], [9.146, 3.117, 24.276], [0.391, 0.532, 23.177], [5.647, 4.367, 22.691], [0.395, 1.966, 24.705], [5.483, 4.253, 19.022], [2.203, 6.751, 19.576], [3.771, 0.446, 21.108], [9.14, 8.36, 24.27], [5.584, 6.941, 20.615], [3.886, 9.65, 24.646], [7.39, 7.208, 24.698], [4.998, 9.892, 18.414], [9.79, 6.031, 13.918], [0.472, 0.852, 20.996], [10.143, 1.137, 16.363], [7.391, 5.776, 23.172], [3.429, 10.07, 17.236], [8.592, 1.898, 18.461], [0.27, 8.242, 21.039], [9.073, 4.629, 20.471], [2.251, 4.35, 18.457], [2.209, 4.947, 20.417], [3.888, 7.21, 24.698], [3.891, 4.405, 24.643], [2.175, 8.42, 20.576], [2.294, 1.219, 20.078], [0.387, 9.651, 24.642], [3.89, 5.779, 23.172], [9.105, 2.841, 16.796], [5.578, 1.667, 19.768], [7.395, 1.963, 24.713], [3.892, 0.532, 23.184], [0.393, 4.406, 24.639], [4.006, 3.282, 18.129], [5.645, 9.618, 22.693], [2.142, 6.898, 22.874], [5.646, 3.114, 24.278], [2.144, 1.646, 22.889], [9.367, 10.17, 19.402], [5.641, 6.892, 22.881], [7.786, 3.018, 20.773], [2.139, 9.622, 22.688], [9.143, 4.371, 22.688], [2.144, 3.117, 24.274], [5.644, 1.642, 22.896], [1.466, 5.207, 16.763], [6.86, 6.533, 16.659], [9.142, 1.646, 22.892], [7.393, 0.529, 23.185], [8.771, 7.075, 19.205], [6.87, 8.471, 20.46], [5.089, 6.837, 18.722], [2.14, 8.362, 24.267], [3.308, 3.065, 20.278], [5.794, 3.327, 20.699], [0.39, 5.781, 23.166], [7.396, 4.404, 24.646], [9.135, 9.621, 22.691], [5.558, 10.173, 20.291], [8.948, 8.786, 20.633], [0.392, 7.21, 24.694], [0.502, 6.487, 14.191], [5.08, 2.548, 16.448], [1.41, 10.272, 16.444], [10.263, 3.074, 20.112], [8.042, 8.914, 15.805], [4.937, 6.594, 16.968], [8.621, 6.299, 17.569], [0.274, 0.994, 12.662], [8.673, 4.574, 18.282], [9.588, 8.984, 12.119], [0.435, 3.649, 16.651], [0.357, 9.604, 13.107], [3.026, 1.495, 18.121], [9.099, 1.455, 20.172], [8.558, 4.375, 15.476], [0.328, 5.467, 21.059], [8.633, 8.573, 16.759], [10.268, 9.956, 14.98], [0.312, 0.133, 15.959], [6.029, 2.13, 15.707], [7.434, 9.218, 14.884], [0.78, 7.678, 13.954], [7.229, 2.125, 16.068], [3.903, 8.037, 16.562], [3.8, 5.088, 16.685], [4.031, 5.599, 21.126]]}, "structure_after_r2SCAN": {"cell_angstrom": [10.5, 10.5, 30.0], "elements": "O O Si O Si O O O O O Si Si O O O O O O O Si O O Si O O O O O Si O O O O Si O Si O Si O O Si O O O Si O O O Si O Si Si Si Si Si O O O O O O O O O Si Si Si Si O Si O Si O O O Hf O O O O O O O Hf Hf O O O O O Hf Hf O O O O O O Hf Hf O O Hf O Hf O O Hf Hf O Hf Hf O O Hf O Hf O O Hf O O O O O O Hf O Hf O O Hf O O O Hf O Hf Hf O O Hf Hf O C O O O C Ta Ta O O O O Ta O Ta O O O O C C O O O O O O", "tags": "11101100100001111100010011001010101110101001101101000000001100000111111121221212111222211121221111211111122112211222122221212222112211121122211211111111111111111111111111", "positions_angstrom": [[1.278, 3.302, 11.677], [10.174, 4.678, 9.519], [1.253, 0.634, 9.292], [2.556, 7.418, 8.757], [10.434, 2.424, 12.091], [4.193, 10.305, 15.039], [2.048, 0.667, 7.93], [3.734, 3.728, 5.996], [1.251, 9.61, 9.833], [0.396, 8.59, 7.712], [4.088, 7.032, 8.407], [5.14, 9.681, 6.878], [4.251, 5.845, 7.319], [2.004, 9.554, 12.316], [4.001, 10.001, 10.674], [7.884, 4.412, 12.705], [0.115, 7.322, 9.825], [0.645, 5.737, 11.694], [7.866, 5.01, 7.607], [4.957, 4.532, 6.681], [5.914, 10.472, 8.079], [8.117, 0.088, 9.496], [1.022, 4.642, 8.57], [4.654, 8.32, 7.617], [5.816, 1.649, 14.116], [6.324, 8.897, 10.242], [7.579, 8.41, 7.908], [7.849, 2.363, 8.347], [9.009, 4.444, 13.842], [9.134, 9.117, 5.836], [9.967, 3.228, 13.433], [1.551, 3.405, 7.658], [7.121, 4.176, 10.021], [1.189, 8.236, 9.06], [5.611, 9.953, 12.718], [10.045, 6.012, 10.508], [4.556, 7.758, 11.931], [7.139, 3.821, 8.427], [3.302, 5.342, 11.861], [9.204, 5.132, 5.464], [1.889, 4.754, 11.289], [6.347, 9.361, 5.802], [3.873, 10.435, 6.204], [2.182, 4.846, 9.675], [5.191, 9.149, 11.375], [7.524, 7.031, 5.721], [5.929, 5.604, 11.835], [9.234, 2.254, 10.932], [2.306, 0.413, 6.346], [2.093, 1.254, 10.531], [7.704, 5.474, 6.059], [7.001, 9.549, 8.902], [0.225, 5.644, 5.852], [2.143, 3.384, 6.116], [7.676, 8.526, 6.283], [5.615, 3.677, 7.898], [6.231, 4.824, 5.652], [2.024, 1.841, 5.613], [4.742, 6.442, 9.739], [10.335, 1.293, 8.912], [0.423, 7.21, 5.396], [0.58, 5.734, 7.446], [1.295, 9.807, 5.681], [1.266, 4.502, 5.287], [0.193, 8.676, 6.121], [4.557, 6.262, 11.342], [7.36, 5.079, 11.334], [8.827, 1.547, 9.465], [8.509, 6.172, 10.95], [4.754, 0.446, 13.686], [3.584, 1.085, 12.749], [2.841, 0.228, 11.567], [8.866, 6.25, 22.256], [2.02, 9.167, 18.478], [7.116, 9.003, 24.03], [5.369, 7.714, 23.65], [3.943, 7.691, 20.131], [1.87, 3.73, 22.066], [10.16, 6.166, 16.693], [3.62, 1.32, 24.089], [7.289, -0.244, 20.437], [1.295, 5.691, 14.669], [6.992, 4.976, 20.475], [8.872, 2.471, 23.654], [0.118, -0.114, 22.556], [5.374, 3.722, 22.07], [0.122, 1.32, 24.083], [5.217, 3.789, 18.721], [1.78, 5.936, 18.496], [3.524, -0.224, 20.49], [8.867, 7.715, 23.648], [5.337, 6.215, 19.918], [3.613, 9.004, 24.024], [7.117, 6.562, 24.077], [4.884, 9.224, 17.838], [9.676, 6.016, 13.903], [0.204, 0.317, 20.336], [10.563, 0.93, 16.653], [7.118, 5.131, 22.55], [3.343, 9.552, 16.659], [8.19, 1.23, 17.83], [0.059, 7.606, 20.34], [8.812, 4.005, 19.88], [2.198, 3.546, 17.914], [1.976, 4.191, 19.818], [3.615, 6.564, 24.076], [3.618, 3.759, 24.022], [1.923, 7.601, 19.683], [2.07, 0.581, 19.453], [0.114, 9.005, 24.021], [3.616, 5.133, 22.55], [9.11, 2.557, 16.604], [5.308, 1.062, 19.127], [7.122, 1.318, 24.091], [3.618, -0.114, 22.562], [0.12, 3.761, 24.018], [3.971, 2.664, 17.604], [5.372, 8.973, 22.072], [1.869, 6.252, 22.252], [5.372, 2.468, 23.657], [1.871, 1.0, 22.268], [9.075, 9.507, 18.788], [5.368, 6.246, 22.26], [7.591, 2.344, 20.213], [1.865, 8.976, 22.066], [8.87, 3.725, 22.067], [1.871, 2.472, 23.652], [5.371, 0.997, 22.275], [1.394, 5.077, 16.721], [6.678, 6.227, 15.984], [8.869, 1.001, 22.27], [7.12, -0.117, 22.563], [8.396, 6.509, 18.697], [6.57, 7.802, 19.96], [4.911, 6.309, 18.013], [1.867, 7.716, 23.646], [3.062, 2.385, 19.838], [5.622, 2.615, 20.208], [0.117, 5.135, 22.544], [7.122, 3.759, 24.025], [8.862, 8.976, 22.07], [5.304, 9.505, 19.714], [8.679, 8.115, 20.03], [0.118, 6.565, 24.072], [0.396, 6.473, 14.21], [5.402, 2.334, 16.129], [1.404, 9.916, 15.747], [9.953, 2.476, 19.189], [7.737, 8.773, 15.678], [4.765, 6.186, 16.237], [8.388, 5.833, 16.973], [0.298, 0.96, 12.635], [8.345, 4.092, 17.822], [9.476, 9.024, 12.167], [0.308, 3.57, 16.292], [0.255, 9.573, 13.164], [2.974, 0.906, 17.591], [8.825, 0.798, 19.484], [8.424, 4.236, 15.331], [0.105, 4.79, 20.432], [8.519, 8.15, 16.262], [9.931, 10.253, 14.929], [0.312, 0.045, 15.819], [6.249, 1.961, 15.301], [6.943, 9.37, 15.108], [0.606, 7.699, 14.064], [7.448, 1.921, 15.522], [3.592, 7.58, 15.948], [3.653, 4.657, 16.181], [3.617, 5.104, 20.499]]}, "run_times": ["melt and quench of 2 cells with the learned potential PET-MAD, 64 runs (170 atoms): 2,721 to 7,234 s each on 4 vCPUs (AMD EPYC, Intel Xeon).", "r²SCAN relaxation, 125 runs (170 atoms): 143 to 1,451 s each on 16 vCPUs (AMD EPYC, Intel Xeon).", "HSE06 single point, 4 runs (170 atoms): 526 to 774 s each on 16 vCPUs (AMD EPYC, Intel Xeon)."]}